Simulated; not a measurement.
{"formula": "Zr2Ni3Zn", "space_group": "P6_3/mmc", "property": "plasma frequency and Fermi velocity", "method": {"name": "r²SCAN", "program": "The DFT code and BoltzTraP2 26.3.1", "known_error": "In our tests on 28 metals, its plasma frequencies missed the measured ones by 13% in the median and were mostly too high, most of all in the magnets Fe and FeSn, at 1.7 and 2.6 times the measured."}, "notes": ["BoltzTraP2 interpolated the bands from 259 irreducible k-points. The sums over the Fermi surface are at 300 K, without spin–orbit coupling. The plasma frequency is Drude's, unscreened. All electrons are taken to have one mean free path λ, which isn't calculated. Correlations that make electrons heavier are left out."], "structure": {"cell": {"a": 5.001, "c": 7.916}, "sites": [["Zr", "4f", "1/3", "2/3", 0.0588], ["Ni", "6h", 0.83, 0.66, 0.25], ["Zn", "2a", 0, 0, 0]], "relaxed_in": "r²SCAN", "starting_structure": "a calculated one from the Alexandria database"}, "values": {"plasma_frequency_eV": 3.2, "rms_fermi_velocity_1e5_m_per_s": 2.15, "resistivity_times_mean_free_path_1e-16_ohm_m2": 12.0, "lowest_plasma_frequency_eV": 3.0, "highest_plasma_frequency_eV": 3.55, "resistivity_times_mean_free_path_along_best_axis_1e-16_ohm_m2": 9.78, "resistivity_times_mean_free_path_along_worst_axis_1e-16_ohm_m2": 13.5}, "ground_state": {"method": "r²SCAN", "program": "dft", "energy_above_hull_meV_per_atom": 63, "magnetic_order": "none"}, "notes_on_the_results": {"notes": ["The plasma frequency is 3.00 eV in the ab plane and 3.55 along c, with a root mean square of 3.20. On their own k-mesh, these sums have 1.21 states per eV and atom at the Fermi level.", "The resistivity times λ is 13.5 × 10⁻¹⁶ Ω m² in the ab plane and 9.78 along c, with a harmonic mean of 12.0."]}, "run_times": {"this_property": ["r²SCAN single point with band energies (12 atoms, 320 k-points, bands at 48 k-points): 15 s on 4 vCPUs (AMD EPYC).", "r²SCAN single point with band energies, 4 runs (12 atoms, 320 k-points): from 9 s (bands at 105 k-points) to 21 s (bands at 320 k-points) on 16 vCPUs (AMD EPYC), summing to 61 s.", "BoltzTraP2, band interpolation and Boltzmann transport, 3 runs (12 atoms, 10 bands): from 4 s (48 irreducible k-points) to 5 s (259 irreducible k-points) on 4 vCPUs (AMD EPYC), summing to 13 s.", "Together these used 18 vCPU-minutes."]}}